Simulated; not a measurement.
{"formula": "Ba2Mn(PO4)2", "space_group": "P2_1/c", "property": "electric field gradients and quadrupole couplings", "method": {"name": "r²SCAN+U (U = 1.7 eV on Mn)", "program": "dft", "known_error": "In our tests on 74 crystals, none a known magnet or with a U, 83 quadrupole couplings lay typically 10% from the measured ones, but small ones can be far off, and in four salts with nearly degenerate d orbitals Fe's Mössbauer splittings were mostly 1.6 to 3 times too large."}, "notes": ["The gradients are for atoms at rest. Vzz is the tensor's principal value of largest size. A coupling is the size of eQVzz/h, for the isotope's tabulated quadrupole moment Q (Stone, IAEA, INDC(NDS)-0833, 2021). A site's number counts its element's sites in the structure's order.", "The gradients are those of the magnetic state, whose order, uneven filling of the orbitals or slight distortion can give a site a gradient or an asymmetry that the structure's symmetry forbids. Where it makes a site's atoms differ, the largest is given. An NQR line leaves out the hyperfine field of that order, which would split it.", "The remaining notes are on the crystal's structure and ground state.", "In our tests on oxides of divalent Mn or Ni, the gap in r²SCAN with a U was mostly too narrow, by up to 1.8 eV.", "r²SCAN+U can choose the wrong magnetic order, or give one to a crystal that really has none."], "caution": "Some of these results are doubtful; see the notes after them.", "structure": {"cell": {"a": 5.32, "b": 9.019, "c": 17.102, "beta": 107.84}, "sites": [["Ba", "4e", 0.0336, 0.1571, 0.2705], ["Ba", "4e", 0.1841, 0.7027, 0.9793], ["Mn", "4e", 0.4036, 0.017, 0.1364], ["P", "4e", 0.1828, 0.0951, 0.9219], ["P", "4e", 0.426, 0.1051, 0.6627], ["O", "4e", 0.1011, 0.6505, 0.6228], ["O", "4e", 0.216, 0.5604, 0.3878], ["O", "4e", 0.2281, 0.0964, 0.0142], ["O", "4e", 0.2611, 0.0339, 0.5811], ["O", "4e", 0.2797, 0.6145, 0.833], ["O", "4e", 0.313, 0.2384, 0.1692], ["O", "4e", 0.3819, 0.197, 0.8987], ["O", "4e", 0.4009, 0.0102, 0.7356]], "relaxed_in": "r²SCAN+U (U = 1.7 eV on Mn)", "starting_structure": "a measured one from the Crystallography Open Database"}, "values": {"sites": {"Ba1": {"Vzz_1e21_V_per_m2": 5.23, "asymmetry": 0.86, "isotope": "137Ba", "quadrupole_coupling_size_MHz": 29.8, "highest_NQR_line_MHz": 16.6}, "Ba2": {"Vzz_1e21_V_per_m2": 10.7, "asymmetry": 0.56, "isotope": "137Ba", "quadrupole_coupling_size_MHz": 61.2, "highest_NQR_line_MHz": 32.2}, "Mn": {"Vzz_1e21_V_per_m2": 3.36, "asymmetry": 0.66, "Vzz_axis": "at 87° to its shortest bond (to O)", "isotope": "55Mn", "quadrupole_coupling_size_MHz": 26.8, "highest_NQR_line_MHz": 7.51}, "P1": {"Vzz_1e21_V_per_m2": -1.09, "asymmetry": 0.72}, "P2": {"Vzz_1e21_V_per_m2": -0.81, "asymmetry": 0.81}, "O1": {"Vzz_1e21_V_per_m2": 7.21, "asymmetry": 0.37, "isotope": "17O", "quadrupole_coupling_size_MHz": 4.46, "highest_NQR_line_MHz": 1.31}, "O2": {"Vzz_1e21_V_per_m2": 7.67, "asymmetry": 0.3, "isotope": "17O", "quadrupole_coupling_size_MHz": 4.75, "highest_NQR_line_MHz": 1.4}, "O3": {"Vzz_1e21_V_per_m2": 8.73, "asymmetry": 0.3, "isotope": "17O", "quadrupole_coupling_size_MHz": 5.41, "highest_NQR_line_MHz": 1.59}, "O4": {"Vzz_1e21_V_per_m2": 8.06, "asymmetry": 0.19, "isotope": "17O", "quadrupole_coupling_size_MHz": 4.99, "highest_NQR_line_MHz": 1.49}, "O5": {"Vzz_1e21_V_per_m2": 8.16, "asymmetry": 0.04, "isotope": "17O", "quadrupole_coupling_size_MHz": 5.05, "highest_NQR_line_MHz": 1.51}, "O6": {"Vzz_1e21_V_per_m2": 8.95, "asymmetry": 0.27, "isotope": "17O", "quadrupole_coupling_size_MHz": 5.54, "highest_NQR_line_MHz": 1.64}, "O7": {"Vzz_1e21_V_per_m2": 7.0, "asymmetry": 0.31, "isotope": "17O", "quadrupole_coupling_size_MHz": 4.33, "highest_NQR_line_MHz": 1.28}, "O8": {"Vzz_1e21_V_per_m2": 8.83, "asymmetry": 0.15, "isotope": "17O", "quadrupole_coupling_size_MHz": 5.47, "highest_NQR_line_MHz": 1.63}}}, "ground_state": {"method": "r²SCAN+U", "program": "dft", "energy_above_hull_meV_per_atom": 0, "magnetic_order": "antiferromagnetic"}, "notes_on_the_results": {"notes": ["By Löwdin's projections, Mn's d orbitals hold 5.21 electrons, and dxy + dx²−y² − (dxz + dyz)/2 − dz² is +0.01, with z along the axis of Vzz. These counts move charge from anions to cations, so they compare only between sites with like neighbours, and to about 0.03 electron. A positive imbalance makes Vzz more positive, but uneven p orbitals, which aren't counted, often outweigh it.", "Where the asymmetry is near 1, Vzz's sign and axis say little."]}, "run_times": {"this_property": ["r²SCAN+U single point with electric field gradients (104 atoms, 24 k-points, spin-polarised): 2.8 min on 16 vCPUs (AMD EPYC).", "r²SCAN+U single point (104 atoms, 24 k-points, spin-polarised): 5.7 min on 16 vCPUs (AMD EPYC).", "Together these used 2.3 vCPU-hours."]}}